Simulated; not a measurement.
{"formula": "NaAuS2", "space_group": "P2_1/c", "property": "electric field gradients and quadrupole couplings", "method": {"name": "r²SCAN", "program": "dft", "known_error": "These runs use's own PAW data, which differ from the ground state's."}, "notes": ["The gradients are for atoms at rest. Vzz is the tensor's principal value of largest size. A coupling is the size of eQVzz/h, for the isotope's tabulated quadrupole moment Q (Stone, IAEA, INDC(NDS)-0833, 2021). A site's number counts its element's sites in the structure's order.", "Spin–orbit coupling is left out, which can move the gradients at and beside Au. In our tests it moved some heavy elements' by next to nothing, and Bi's in Bi₂Se₃ by over half.", "The remaining notes are on the crystal's structure and ground state.", "The gap in r²SCAN is typically 20 to 30% too narrow, by our tests."], "structure": {"cell": {"a": 6.633, "b": 8.151, "c": 6.493, "beta": 103.69}, "sites": [["Na", "4e", 0.2305, 0.1308, 0.0094], ["Au", "4e", 0.2844, 0.6309, 0.997], ["S", "4e", 0.0876, 0.675, 0.2574], ["S", "4e", 0.4808, 0.0733, 0.7133]], "relaxed_in": "r²SCAN", "starting_structure": "a calculated one from the Alexandria database"}, "values": {"sites": {"Na": {"Vzz_1e21_V_per_m2": -0.8, "asymmetry": 0.65, "isotope": "23Na", "quadrupole_coupling_size_MHz": 2.0, "highest_NQR_line_MHz": 1.07}, "Au": {"Vzz_1e21_V_per_m2": 21.9, "asymmetry": 0.22, "Vzz_axis": "at 87° to its shortest bond (to S)", "isotope": "197Au", "quadrupole_coupling_size_MHz": 289, "highest_NQR_line_MHz": 146}, "S1": {"Vzz_1e21_V_per_m2": -16.5, "asymmetry": 0.6, "isotope": "33S", "quadrupole_coupling_size_MHz": 27.6, "highest_NQR_line_MHz": 14.6}, "S2": {"Vzz_1e21_V_per_m2": -17.4, "asymmetry": 0.28, "isotope": "33S", "quadrupole_coupling_size_MHz": 29.2, "highest_NQR_line_MHz": 14.8}}}, "ground_state": {"method": "r²SCAN", "program": "dft", "energy_above_hull_meV_per_atom": 0, "magnetic_order": "none"}, "notes_on_the_results": {"notes": ["By Löwdin's projections in the DFT code, Au's d orbitals hold 9.36 electrons, and dxy + dx²−y² − (dxz + dyz)/2 − dz² is −0.45, with z along the axis of Vzz. These counts move charge from anions to cations, so they compare only between sites with like neighbours, and to about 0.03 electron. A positive imbalance makes Vzz more positive, but uneven p orbitals, which aren't counted, often outweigh it.", "The gradient at Au is less sure than the known error says. Those of linear gold(I) were 11 to 38% too small, and those of square-planar gold(III) up to 1.9 mm/s off, most of all where the measured one is near zero."]}, "run_times": {"this_property": ["r²SCAN single point with electric field gradients (16 atoms, 120 k-points): 27 s on 4 vCPUs (Intel Xeon).", "r²SCAN single point (16 atoms, 120 k-points): 13 s on 16 vCPUs (Intel Xeon).", "Together these used 5.3 vCPU-minutes."]}}